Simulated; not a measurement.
{"formula": "La6Ir2In", "space_group": "C2/m", "property": "relaxed structure and formation energy", "method": {"name": "r²SCAN", "program": "our DFT code", "known_error": "On alloys and other crystals with few anions or none in our tests, it missed measured formation enthalpies by 0.05 eV per atom and volumes by 1.5% on average. Its competing phases and elements may have used any of our builds. Put on one zero, their energies agreed within 0.13 meV per atom in nine of ten, but about one magnetic run in fifty ended in another state."}, "notes": ["The values with spin–orbit coupling rest on a further run, with no atom moved. All the others leave it out. In our tests on six compounds, our DFT code and VASP differed by 0.01 eV per atom on average in the coupling's effect on the formation energy.", "The hull is built from a list of measured and predicted phases of these elements, in the same method. Most of those were relaxed by a learned potential and then loosely by DFT, which in a few left the potential's cell as it was.", "In our tests the cohesive energies of 22 transition metals missed by 0.4 eV per atom on average, and a compound carries its elements' errors in proportion.", "The states at the Fermi level are averaged over about 0.1 eV.", "A label such as La1 counts that element's sites, in the structure's order.", "The formation energy is relative to double hcp La, fcc Ir and tetragonal In.", "Our list of phases has no other structure of this formula, so none was compared."], "structure": {"cell": {"a": 11.337, "b": 5.033, "c": 9.502, "beta": 96.17}, "sites": [["La", "4i", 0.0913, 0, 0.3602], ["La", "4i", 0.2998, 0, 0.8952], ["La", "4i", 0.39, 0, 0.3279], ["Ir", "4i", 0.2565, 0, 0.6162], ["In", "2a", 0, 0, 0]], "relaxed_in": "r²SCAN", "before_relaxation": {"source": "a calculated one from the Alexandria database", "space_group": "C2/m", "cell": {"a": 11.398, "b": 5.001, "c": 9.462, "beta": 95.43}, "sites": [["La", "4i", 0.0899, 0, 0.3588], ["La", "4i", 0.3013, 0, 0.8974], ["La", "4i", 0.389, 0, 0.3268], ["Ir", "4i", 0.2567, 0, 0.6134], ["In", "2a", 0, 0, 0]]}}, "values": {"formation_energy_eV_per_atom": -0.558, "energy_above_hull_meV_per_atom": 77, "cohesive_energy_eV_per_atom": 5.03, "band_gap_eV": 0.0, "states_at_fermi_level_per_eV_per_atom": 0.72, "unenhanced_sommerfeld_coefficient_mJ_per_K2_per_mol_of_atoms": 1.7, "density_g_per_cm3": 8.21, "volume_Å3_per_atom": 29.94, "magnetic_order": "none", "formation_energy_with_spin_orbit_eV_per_atom": -0.546, "band_gap_with_spin_orbit_eV": 0.0, "states_at_fermi_level_with_spin_orbit_per_eV_per_atom": 0.72, "dimensions_of_bonding": 3, "is_polar": false, "nearest_neighbours_Å": {"La–Ir": 2.64, "La–In": 3.46}, "neighbours": {"La1": "3 Ir (1 at 2.91 and 2 at 3.05 Å), 8 La at 3.39 to 3.88 Å and 1 In at 3.47 Å", "La2": "1 Ir at 2.64 Å, 3 In (2 at 3.46 and 1 at 3.64 Å) and 6 La (2 at 3.47, 2 at 3.79 and 2 at 3.80 Å)", "La3": "3 Ir (2 at 3.09 and 1 at 3.27 Å), 10 La at 3.39 to 4.30 Å and 2 In at 4.29 Å [1 more Ir at 3.99 Å]", "Ir": "7 La at 2.64 to 3.27 Å and 2 Ir at 3.34 Å", "In": "12 La (8 at 3.46 to 3.64 and 4 at 4.29 Å)"}, "lowest_mixture_of_other_formulas": [{"formula": "La2Ir", "space_group": "Pnma", "share_of_atoms": 0.556, "formation_energy_eV_per_atom": -0.685, "structure_is_from": "Alexandria"}, {"formula": "La8IrIn3", "space_group": "P6_3mc", "share_of_atoms": 0.444, "formation_energy_eV_per_atom": -0.574, "structure_is_by_analogy": true}], "energy_above_that_mixture_meV_per_atom": 77}, "notes_on_the_results": {"notes": ["DFT reaches this structure both by itself and after a learned potential has taken the relaxation's first steps. No distortion of lower symmetry was looked for, except any that an order of spins or orbitals brings, so the crystal may be unstable against one.", "No lower state came from starting with parallel or opposed spins. The relaxation ended with a net 0.13 μB in its cell of 9 atoms, which counts as only a trace, so the final run had no spin."]}, "run_times": {"relaxation_and_ground_state": ["The learned potential PET-MAD, first guess at the structure, which DFT may not use (9 atoms): 12 s on 4 vCPUs (AMD EPYC).", "Our DFT code, r²SCAN single point, 3 runs (9 atoms): from 25 s (120 k-points, light settings) to 58 s (50 k-points, spin-polarised) on 4 vCPUs (Intel Xeon), summing to 2.3 min.", "Our DFT code, r²SCAN single point, 9 runs: from 15 s (9 atoms, 120 k-points, spin-polarised, light settings) to 41 s (18 atoms, 60 k-points, spin-polarised, light settings) on 16 vCPUs (Intel Xeon), summing to 4.1 min.", "Our DFT code, r²SCAN relaxation, 4 runs (9 atoms): from 16 s (72 k-points, 7 steps) to 4.8 min (160 k-points, spin-polarised, 14 steps) on 16 vCPUs (Intel Xeon), summing to 10 min.", "Our DFT code, r²SCAN single point with band energies (9 atoms, 180 k-points, bands at 234 k-points): 23 s on 16 vCPUs (Intel Xeon).", "Our DFT code, r²SCAN single point with density of states (9 atoms, 81 k-points, 648-point k-mesh for the density of states): 12 s on 16 vCPUs (Intel Xeon).", "Our DFT code, r²SCAN+SOC single point with density of states (9 atoms, 81 k-points, 648-point k-mesh for the density of states): 68 s on 16 vCPUs (Intel Xeon).", "Together these used 4.4 vCPU-hours."]}}